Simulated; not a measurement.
{"formula": "Ta2WMn", "space_group": "Fm-3m", "property": "optical response and colour of a metal", "method": {"name": "r²SCAN", "program": "dft", "known_error": "In our tests on 21 metals, its reflectance near 633 nm missed the measured one by 4 percentage points in the median, but by 19 to 28 in copper, TiN and AuAl₂, and in an earlier test by 38 in VN."}, "notes": ["The spectrum is that of independent particles, without local fields or spin–orbit coupling. The free electrons' damping isn't calculated, but taken as 0.1 eV. The transitions between bands are smeared by 0.1 eV, and their lifetimes, which would smooth peaks and dips, are left out.", "A reflectance is a flat surface's at normal incidence, and the colour is that of its mirror reflection in daylight. They and ε are means over polarisations. The film is free-standing and has that mean ε, and the sunlight is AM1.5G. The sphere is far smaller than the wavelength, and a value for a range is a mean over photon energy. The dip is the lowest clear local minimum from 390 to 750 nm, and its place is only rough.", "These are the figures of the magnetic order that is given, and can change much with that order. The plasma energy and colour can be far off if the moments are false.", "The lowest plasmon is taken as the first energy at which ε₁ rises through zero with an ε₂ under 2, or under 5 if that zero is sharp. The strongest peak of energy loss can lie far higher. Over 8 eV ε₁ often grazes zero, so the plasmon can be many eV wide, and another zero could have counted. Its energy hasn't been tested against measurement.", "The remaining notes are on the crystal's structure and ground state.", "r²SCAN can give a metal moments that are too large, or that the real one lacks, and can choose the wrong order."], "structure": {"cell": {"a": 6.304}, "sites": [["Ta", "8c", 0.25, 0.25, 0.25], ["W", "4a", 0, 0, 0], ["Mn", "4b", 0.5, 0.5, 0.5]], "relaxed_in": "r²SCAN", "starting_structure": "a calculated one from the Alexandria database"}, "values": {"unscreened_plasma_energy_of_free_electrons_eV": 5.49, "lowest_plasmon_eV": 15.56, "interband_onset_eV": null, "reflectance_percent": {"450 nm": 58, "550 nm": 54, "633 nm": 51, "650 nm": 52}, "permittivity_at_633_nm": {"ε1": 8.8, "ε2": 23}, "dip_in_reflectance": {"wavelength_nm": 630, "reflectance_percent": 51}, "interband_ε2": {"0.5 eV": 50, "0.75 eV": 39, "1 eV": 34, "1.25 eV": 29, "1.5 eV": 27, "2 eV": 23, "3 eV": 23, "5 eV": 16}, "colour_CIELAB": {"L*": 78, "a*": -1, "b*": -4, "C*": 4}, "sunlight_absorbed_by_an_opaque_piece_percent": 40, "daylight_through_a_10_nm_film_percent": 16, "absorption_of_a_small_sphere_in_water_um2_per_um3": {"400 to 700 nm": 8.9, "700 to 1350 nm": 4.8}, "mean_interband_ε2_from_800_to_2500_nm": 34}, "ground_state": {"method": "r²SCAN", "program": "dft", "energy_above_hull_meV_per_atom": 91, "magnetic_order": "ferromagnetic"}, "notes_on_the_results": {"notes": ["The mean ε₁ first rises through zero at 1.32 eV, but with an ε₂ of 28 that is too damped to count as a plasmon. The lowest zero that is sharp, or has little loss, is the plasmon at 15.56 eV.", "Up to 8 eV, the mean ε₂ of the transitions between bands has a local peak of 31 at 2.5 eV. It is already over 1 at 0.3 eV, the lowest energy that is looked at, so no onset is given. A clear window, in which it stays under 1 just above the plasmon, is looked for only where the plasmon lies under 5 eV.", "The absorption of a small sphere of it in water has no strong, clear peak between 0.5 and 5 eV, but rises to 34 μm² per μm³ by 5 eV. The sphere's plasmon needs ε₁ near −3.5 and a small ε₂."]}, "run_times": {"this_property": ["r²SCAN single point with independent-particle optics (4 atoms, 3,456 k-points, 68 bands, k·p interpolation between the k-points, spin-polarised): 1.7 min on 4 vCPUs (Intel Xeon)."]}}